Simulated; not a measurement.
{"formula": "Li6Mg3Tl", "space_group": "P2_1/m", "property": "optical response and colour of a metal", "method": {"name": "r²SCAN", "program": "dft", "known_error": "In our tests on 21 metals, its reflectance near 633 nm missed the measured one by 4 percentage points in the median, but by 19 to 28 in copper, TiN and AuAl₂, and in an earlier test by 38 in VN."}, "notes": ["The spectrum is that of independent particles, without local fields or spin–orbit coupling. The free electrons' damping isn't calculated, but taken as 0.1 eV. The transitions between bands are smeared by 0.1 eV, and their lifetimes, which would smooth peaks and dips, are left out.", "A reflectance is a flat surface's at normal incidence, and the colour is that of its mirror reflection in daylight. They and ε are means over polarisations. The film is free-standing and has that mean ε, and the sunlight is AM1.5G. The sphere is far smaller than the wavelength, and a value for a range is a mean over photon energy. The dip is the lowest clear local minimum from 390 to 750 nm, and its place is only rough.", "The lowest plasmon is taken as the first energy at which ε₁ rises through zero with an ε₂ under 2, or under 5 if that zero is sharp. The strongest peak of energy loss can lie far higher. Over 8 eV ε₁ often grazes zero, so the plasmon can be many eV wide, and another zero could have counted. Its energy hasn't been tested against measurement."], "values": {"unscreened_plasma_energy_of_free_electrons_eV": 5.27, "least_unscreened_plasma_energy_over_polarisations_eV": 4.73, "polarisation_of_plasmon_and_onset": "in the direction in which the crystal conducts best", "lowest_plasmon_eV": 10.05, "interband_onset_eV": null, "reflectance_percent": {"450 nm": 78, "550 nm": 79, "633 nm": 75, "650 nm": 74}, "permittivity_at_633_nm": {"ε1": -16, "ε2": 14}, "dip_in_reflectance": {"wavelength_nm": 670, "reflectance_percent": 74}, "interband_ε2": {"0.5 eV": 92, "0.75 eV": 45, "1 eV": 26, "1.25 eV": 19, "1.5 eV": 17, "2 eV": 13, "3 eV": 3.8, "5 eV": 1.4}, "plasmonic_quality_−ε1/ε2_at_633_nm": 1.2, "colour_CIELAB": {"L*": 91, "a*": -2, "b*": 1, "C*": 2}, "sunlight_absorbed_by_an_opaque_piece_percent": 21, "daylight_through_a_10_nm_film_percent": 32, "width_of_hyperbolic_range_eV": 0.0, "absorption_of_a_small_sphere_in_water_um2_per_um3": {"400 to 700 nm": 20, "700 to 1350 nm": 3.6}, "mean_interband_ε2_from_800_to_2500_nm": 34}, "structure": {"cell": {"a": 8.312, "b": 4.81, "c": 10.286, "beta": 106.01}, "sites": [["Li", "2e", 0.0435, 0.25, 0.4005], ["Li", "2e", 0.1439, 0.25, 0.7002], ["Li", "2e", 0.2282, 0.25, 0.9953], ["Li", "2e", 0.4435, 0.25, 0.6071], ["Li", "2e", 0.6565, 0.25, 0.204], ["Li", "2e", 0.8629, 0.25, 0.8191], ["Mg", "2e", 0.3469, 0.25, 0.2986], ["Mg", "2e", 0.5537, 0.25, 0.9072], ["Mg", "2e", 0.7399, 0.25, 0.5099], ["Tl", "2e", 0.9475, 0.25, 0.1149]], "relaxed_in": "r²SCAN", "starting_structure": "a calculated one from the Alexandria database"}, "ground_state": {"method": "r²SCAN", "program": "dft", "energy_above_hull_meV_per_atom": 27, "magnetic_order": "none"}, "notes_on_the_results": {"notes": ["The free electrons' plasma energy is 5.27 eV (6.0 along b, 5.0 at 30° from a and 4.7 at 14° from c). The plasmon is given for light polarised in the direction in which the crystal conducts best. With the transitions between bands, the lowest plasmon lies at 10.05 eV, where that polarisation's ε₁ rises through zero and ε₂, with the free electrons' part, is 0.28.", "For light polarised in the direction in which the crystal conducts best, the ε₂ of the transitions between bands is already over 1 at 0.3 eV, the lowest energy that is looked at, so no onset is given. A clear window, in which it stays under 1 just above the plasmon, is looked for only where the plasmon lies under 5 eV.", "At 633 nm, depending on the polarisation, the reflectance runs from 73 to 80%, a contrast of 7 points.", "The absorption of a small sphere of it in water has no strong, clear peak between 0.5 and 5 eV, but rises to 326 μm² per μm³ by 5 eV. The sphere's plasmon needs ε₁ near −3.5 and a small ε₂."]}, "run_times": {"this_property": ["r²SCAN single point with independent-particle optics (20 atoms, 144 k-points, 178 bands, k·p interpolation between the k-points): 3.4 min on 16 vCPUs (Intel Xeon)."]}}